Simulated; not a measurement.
{"formula": "NiGa2Se4", "space_group": "P1", "property": "relaxed structure and formation energy", "method": {"name": "r²SCAN", "program": "dft", "known_error": "On compounds other than oxides and halides in our tests, it missed measured formation enthalpies by 0.06 eV per atom and volumes by 1.6% on average. Its competing phases and elements may have used any of our builds. Put on one zero, their energies agreed within 0.13 meV per atom in nine of ten, but about one magnetic run in fifty ended in another state."}, "notes": ["A learned potential took the relaxation's first steps, and DFT finished it. No distortion of lower symmetry was looked for, except any that an order of spins or orbitals brings, so the crystal may be unstable against one.", "The hull is built from a list of measured and predicted phases of these elements, in the same method. Most of those were relaxed by a learned potential and then loosely by DFT, which in a few left the potential's cell as it was.", "In our tests the cohesive energies of 22 transition metals missed by 0.4 eV per atom on average, and a compound carries its elements' errors in proportion.", "A label such as Ni1 counts that element's sites, in the structure's order.", "The formation energy is relative to ferromagnetic fcc Ni, α-Ga and trigonal Se.", "Its gap is called direct or indirect in the zone of the magnetic cell, which is twice as large as the crystal's primitive cell and folds its bands.", "r²SCAN can choose the wrong magnetic order, or give one to a crystal that really has none."], "caution": "Some of these results are doubtful; see the notes after them.", "structure": {"cell": {"a": 5.577, "b": 6.621, "c": 10.332, "alpha": 78.94, "beta": 74.38, "gamma": 65.37}, "sites": [["Ni", "1a", 0, 0, 0], ["Ni", "1a", 0.0367, 0.4561, 0.4827], ["Ga", "1a", 0.492, 0.2332, 0.7416], ["Ga", "1a", 0.5409, 0.7187, 0.2406], ["Ga", "1a", 0.7528, 0.6116, 0.8648], ["Ga", "1a", 0.7778, 0.0903, 0.3691], ["Se", "1a", 0.1267, 0.5584, 0.6706], ["Se", "1a", 0.1609, 0.0415, 0.182], ["Se", "1a", 0.3608, 0.9159, 0.8021], ["Se", "1a", 0.4077, 0.4042, 0.2919], ["Se", "1a", 0.6178, 0.2955, 0.9326], ["Se", "1a", 0.6416, 0.7773, 0.441], ["Se", "1a", 0.8926, 0.155, 0.5627], ["Se", "1a", 0.9158, 0.6606, 0.0479]], "relaxed_in": "r²SCAN", "before_relaxation": {"source": "a calculated one from the Alexandria database", "space_group": "I-4", "cell": {"a": 5.547, "c": 10.95}, "sites": [["Ni", "2a", 0, 0, 0], ["Ga", "2b", 0, 0, 0.5], ["Ga", "2c", 0, 0.5, 0.25], ["Se", "8g", 0.229, 0.2569, 0.8714]]}}, "values": {"formation_energy_eV_per_atom": -0.57, "energy_above_hull_meV_per_atom": 49, "cohesive_energy_eV_per_atom": 3.49, "band_gap_eV": 0.79, "gap_is_direct": false, "least_direct_gap_eV": 0.85, "density_g_per_cm3": 5.13, "volume_Å3_per_atom": 23.76, "magnetic_order": "antiferromagnetic", "kind_of_order_is_decided_in_this_method": false, "net_moment_μB_per_formula_unit": 0.0, "dimensions_of_bonding": 3, "is_polar": true, "nearest_neighbours_Å": {"Ni–Se": 2.38, "Ga–Se": 2.41}, "neighbours": {"Ni1 and Ni2": "4 Se at 2.38 to 2.42 Å [NiSe₄ tetrahedron, angles 101 to 119°]", "Ga1, Ga2, Ga3 and Ga4": "4 Se at 2.41 to 2.43 Å [GaSe₄ tetrahedron, angles 105 to 117°]", "Se1, Se2, Se3, Se4, Se5, Se6, Se7 and Se8": "1 Ni at 2.38 to 2.42 Å and 2 Ga at 2.41 to 2.43 Å"}, "shortest_distances_of_other_pairs_Å": {"Ni–Ga": 3.76, "Ga–Ga": 3.8}, "lowest_mixture_of_other_formulas": [{"formula": "Ga2Se3", "space_group": "Cc", "share_of_atoms": 0.714, "formation_energy_eV_per_atom": -0.704, "structure_is_from": "the Materials Project"}, {"formula": "NiSe", "space_group": "P6_3/mmc", "share_of_atoms": 0.286, "formation_energy_eV_per_atom": -0.348, "structure_is_from": "the Materials Project"}], "energy_above_that_mixture_meV_per_atom": 32}, "notes_on_the_results": {"notes": ["The crystal's relaxation began in space group I-4 with 7 atoms in the primitive cell, and didn't keep that symmetry.", "Through its 4 Se, each Ni shares corners with 8 Ga. Through its 4 Se, each Ga shares corners with 4 Ni and 4 Ga (Ga–Se–Ga 104 to 109°).", "The crystal lies 49 meV per atom above another structure of this formula, one from our own calculations in space group P-3m1. That structure has a formation energy of −0.619 eV per atom and 23.2 Å³ per atom, and is listed with 7 atoms in its primitive cell. On its own mesh of k-points, that structure's gap is 0.9 eV in r²SCAN (a full calculation may find another magnetic order, and a gap that differs by about 1 eV).", "The magnetic order is undecided, since the lowest states are too close to rank with confidence.", "The gap depends on the order: in r²SCAN and on the same k-points, another state, with a net moment of 2.0 μB per formula unit, has a gap that is 0.14 eV narrower.", "Without a U, the gap in r²SCAN of a compound with moments on an open d shell can be several times too narrow."]}, "run_times": {"relaxation_and_ground_state": ["The learned potential PET-OMat, first guess at the structure, which DFT may not use (7 atoms): 14 s on 4 vCPUs (AMD EPYC).", "r²SCAN single point, 5 runs (spin-polarised): from 15 s (7 atoms, 75 k-points, light settings) to 97 s (7 atoms, 256 k-points, light settings) on 4 vCPUs, summing to 5.2 min.", "r²SCAN single point, 2 runs (7 atoms, spin-polarised): 31 s (8×8×8 k-mesh, light settings) and 58 s (600 k-points) on 16 vCPUs (Intel Xeon).", "r²SCAN relaxation (7 atoms, 245 k-points, spin-polarised, 5 steps): 52 s on 16 vCPUs (AMD EPYC).", "r²SCAN single point, 4 runs (7 atoms): from 9 s (200 k-points, light settings) to 68 s (245 k-points, spin-polarised) on 4 vCPUs, summing to 2.0 min.", "r²SCAN single point, 8 runs (spin-polarised): from 20 s (14 atoms, 128 k-points, light settings) to 5.5 min (28 atoms, 128 k-points, light settings) on 16 vCPUs, summing to 23 min.", "r²SCAN relaxation, 4 runs (spin-polarised): from 20 s (14 atoms, 60 k-points, 6 steps) to 3.7 min (28 atoms, 36 k-points, 8 steps) on 16 vCPUs, summing to 8.1 min.", "r²SCAN single point with band energies, 3 runs (28 atoms, 128 k-points, spin-polarised): from 3.1 min (bands at 151 k-points) to 7.0 min (bands at 45 k-points) on 16 vCPUs, summing to 16 min.", "Together these used 14 vCPU-hours."]}}